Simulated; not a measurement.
{"material": "amorphous B₂Si₂O₇ on monolayer MoTe₂", "family": "amorphous insulators on monolayer channels", "design": {"channel": "MoTe2", "host": "Si", "guest": "B", "share": 0.5, "nitrogen": 0}, "what": "one periodic stack of amorphous B₂Si₂O₇ and monolayer MoTe₂, with two interfaces", "formula": "Mo12B30H8O109Si30Te24", "method": "A stack is periodic, with one perfect trigonal prismatic sheet of 12 formula units between the two faces of a film of the insulator. The film was melted and quenched alone by the learned potential PET-MAD, with every mass set to 25 u, and four hydrogens on each face, which extra anions balance (two H₂O in an oxide). Restraints kept it within 21 Å, the anions apart, and each hydrogen on an anion near its face. That potential, with D3's dispersion, laid the sheet on the film and set the stack's height. Then r²SCAN+rVV10 relaxed its atoms for up to about eight steps at Γ, and r²SCAN at one other k-point lined up the sheet and the film's middle by the potentials at their atoms. The insulator's edges are medians over 6 cells of the glass alone, which PET-MAD quenched and r²SCAN relaxed. They are from PBE0 with 1/ε∞ of exact exchange, in one snapshot of PET-MAD's zero-point and 300 K vibrations. The sheet is cut from the 2H crystal, as r²SCAN+rVV10 relaxes that. Its edges are the free sheet's in HSE06, each moved as spin–orbit coupling moves r²SCAN's. The code is our DFT code, but for the crystal, the spin–orbit shifts and the glass's ε∞, which are VASP's.", "check_against_measurements": {"summary": "This method failed its check, against 20 barriers for holes by photoemission on MoS₂ and WS₂ of one or more layers. A change of insulator was 1.31 eV off (root mean square), where 0.5 was allowed and predicting no change gives 1.28. The values were 1.0 eV off, and the worst, one each of TiO₂ and ZnO, 2.5 eV. Three changes of channel on silica were 0.95 eV off, against 0.57. Six conduction edges by internal photoemission were from 0.4 eV too low to 1.4 eV too high. These figures are from before hydrogen was tethered to the anions in the melt. The channel's gap, which the barrier for electrons subtracts, is unchecked, as are the density, the permittivity and the bonds.", "properties": {}}, "caveats": ["The barriers rest on the dipoles of the film's faces, which the potential and the assumed amount of hydrogen set, and the standard errors leave that out. The potential feels no long-range field, and nothing keeps a film unpolarised. So a stack's barriers are for the film's middle, between faces whose own can differ by 2 eV. An insulator that is grown on a sheet may meet it quite differently, and its screening of the sheet's gap isn't included.", "A stack has a gap if r²SCAN gives it over 0.3 eV at its one k-point. The others are averaged in, and the mean is unsound if they are the majority.", "By our own rule, a cell is partly crystallised if its cations' strongest Bragg peak is over half a perfect crystal's. Glassy ones have 0.15 to 0.4 of it, and some lie between.", "The hybrid's gaps of these glasses can miss those of real films by about 2 eV either way. Silica's is 9.9 eV against a measured 8.9 (Afanas'ev and Stesmans, 2000).", "The quick quench leaves defects in some films, such as molecules of water, or silicon with under four anions."], "against_photoemission": "This very pair wasn't compared. In the check's SiO₂ on multilayer MoTe₂, the insulator's conduction edge over the channel's valence edge is 0.28 eV below one group's measured value. This design may miss by another amount.", "this_stack": {"electron_barrier_ev": 2.251, "hole_barrier_ev": 6.801, "r2scan_gap_at_one_k_point_ev": 1.528}, "mean_of_all_stacks": {"electron_barrier_ev": 2.542, "hole_barrier_ev": 6.511, "percent_with_a_gap": 100.0}, "partly_crystallised": false, "strongest_bragg_peak_of_the_cations": 0.169, "closest_pair_across_without_hydrogen": {"atoms": "Te–B", "angstrom": 3.31}, "hydrogens_on_no_anion": 0, "oxygens_with_two_or_more_hydrogens": 0, "silicons_with_under_four_anions": 0, "quench_ps": 13.8, "structure_from_learned_potential": {"lattice_angstrom": [[12.271, 0.0, 0.0], [-6.135, 10.627, 0.0], [0.0, 0.0, 29.354]], "sites_fractional": [["Mo", 0.1594, 0.66, 0.0567], ["Te", 0.8269, 0.3275, 0.9963], ["Te", 0.8295, 0.3308, 0.1186], ["Mo", 0.3281, 0.9955, 0.0569], ["Te", 0.9936, 0.6605, 0.9952], ["Te", 0.9939, 0.6624, 0.118], ["Mo", 0.161, 0.1622, 0.0563], ["Te", 0.8275, 0.8289, 0.9958], ["Te", 0.8279, 0.828, 0.1177], ["Mo", 0.3269, 0.4952, 0.057], ["Te", 0.9941, 0.1615, 0.9952], ["Te", 0.9956, 0.1621, 0.1183], ["Mo", 0.494, 0.8281, 0.0579], ["Te", 0.1603, 0.4941, 0.9951], ["Te", 0.1602, 0.4945, 0.1182], ["Mo", 0.4944, 0.3294, 0.0578], ["Te", 0.162, 0.9949, 0.9951], ["Te", 0.1599, 0.9944, 0.1172], ["Mo", 0.6602, 0.6621, 0.0571], ["Te", 0.3287, 0.3293, 0.9956], ["Te", 0.3263, 0.3285, 0.1182], ["Mo", 0.8286, 0.9959, 0.0574], ["Te", 0.4935, 0.6624, 0.9961], ["Te", 0.4935, 0.6611, 0.1189], ["Mo", 0.6618, 0.1627, 0.0586], ["Te", 0.3274, 0.8272, 0.9963], ["Te", 0.3251, 0.8271, 0.1176], ["Mo", 0.8275, 0.4956, 0.0572], ["Te", 0.4964, 0.1635, 0.9971], ["Te", 0.4935, 0.1617, 0.1189], ["Mo", 0.9943, 0.8281, 0.0562], ["Te", 0.6604, 0.495, 0.9961], ["Te", 0.6613, 0.4967, 0.1188], ["Mo", 0.9945, 0.3281, 0.057], ["Te", 0.6608, 0.9958, 0.9978], ["Te", 0.6618, 0.9947, 0.1195], ["O", 0.9452, 0.1063, 0.6133], ["O", 0.1709, 0.2322, 0.406], ["O", 0.4929, 0.7414, 0.4481], ["O", 0.0362, 0.9817, 0.5655], ["O", 0.3148, 0.028, 0.8359], ["O", 0.2959, 0.818, 0.729], ["B", 0.373, 0.1386, 0.5898], ["Si", 0.6012, 0.1208, 0.7387], ["B", 0.3004, 0.9614, 0.8751], ["O", 0.8102, 0.585, 0.7267], ["B", 0.9877, 0.5812, 0.4707], ["O", 0.2931, 0.1984, 0.8609], ["B", 0.3555, 0.154, 0.835], ["B", 0.2445, 0.841, 0.6917], ["O", 0.6732, 0.8574, 0.9054], ["B", 0.7853, 0.4538, 0.4993], ["O", 0.5212, 0.289, 0.266], ["Si", 0.0609, 0.3798, 0.5508], ["O", 0.9484, 0.8664, 0.2223], ["O", 0.2776, 0.6387, 0.2198], ["O", 0.6806, 0.6539, 0.653], ["B", 0.2692, 0.5234, 0.3361], ["O", 0.0763, 0.3548, 0.6037], ["O", 0.29, 0.8953, 0.365], ["O", 0.628, 0.3951, 0.8678], ["O", 0.7983, 0.7059, 0.7988], ["O", 0.9853, 0.0662, 0.3741], ["B", 0.4597, 0.7551, 0.3252], ["O", 0.0429, 0.509, 0.4586], ["B", 0.0459, 0.7271, 0.643], ["O", 0.9303, 0.6222, 0.6471], ["B", 0.1672, 0.3088, 0.312], ["O", 0.8637, 0.8494, 0.6957], ["O", 0.8358, 0.4044, 0.6945], ["O", 0.2903, 0.1486, 0.704], ["O", 0.7573, 0.3313, 0.4954], ["O", 0.4596, 0.2338, 0.8098], ["O", 0.0484, 0.294, 0.3152], ["O", 0.3085, 0.3621, 0.5613], ["B", 0.6392, 0.921, 0.8758], ["Si", 0.5347, 0.381, 0.8256], ["O", 0.1195, 0.3144, 0.5179], ["Si", 0.0271, 0.3704, 0.357], ["O", 0.6411, 0.0509, 0.7006], ["O", 0.9541, 0.1102, 0.4617], ["O", 0.5717, 0.4926, 0.2938], ["O", 0.1951, 0.0404, 0.3687], ["O", 0.8376, 0.193, 0.8713], ["O", 0.309, 0.9552, 0.6715], ["O", 0.9141, 0.32, 0.5388], ["Si", 0.6362, 0.8009, 0.4328], ["O", 0.4503, 0.8526, 0.344], ["O", 0.8575, 0.5274, 0.8075], ["O", 0.5345, 0.4362, 0.5149], ["Si", 0.0823, 0.7676, 0.8475], ["O", 0.7769, 0.4874, 0.3189], ["Si", 0.758, 0.8044, 0.6551], ["O", 0.1799, 0.0722, 0.2319], ["B", 0.832, 0.3389, 0.7316], ["Si", 0.8206, 0.0482, 0.4878], ["O", 0.6926, 0.7806, 0.2236], ["O", 0.1774, 0.5865, 0.7654], ["B", 0.3616, 0.8425, 0.375], ["O", 0.1669, 0.2354, 0.6541], ["B", 0.6646, 0.553, 0.6278], ["Si", 0.0435, 0.2387, 0.6365], ["Si", 0.2859, 0.0081, 0.3397], ["O", 0.1626, 0.5018, 0.3599], ["O", 0.9901, 0.8242, 0.8403], ["Si", 0.1545, 0.6035, 0.4954], ["O", 0.7201, 0.6417, 0.3583], ["O", 0.1927, 0.8499, 0.8838], ["Si", 0.8013, 0.3735, 0.3124], ["O", 0.0793, 0.6846, 0.4951], ["B", 0.023, 0.3183, 0.721], ["O", 0.5603, 0.8415, 0.747], ["Si", 0.6711, 0.8653, 0.2641], ["O", 0.3243, 0.9998, 0.2174], ["B", 0.7046, 0.3463, 0.8762], ["O", 0.7279, 0.2518, 0.7534], ["Si", 0.1224, 0.9508, 0.5993], ["Si", 0.0182, 0.174, 0.4145], ["O", 0.2992, 0.6642, 0.482], ["O", 0.7427, 0.4928, 0.5352], ["O", 0.8383, 0.9979, 0.5362], ["O", 0.9344, 0.921, 0.7838], ["O", 0.2281, 0.3428, 0.8795], ["O", 0.0814, 0.4112, 0.8335], ["O", 0.4191, 0.8734, 0.2275], ["B", 0.6331, 0.4878, 0.5452], ["O", 0.0482, 0.079, 0.7209], ["O", 0.8011, 0.8884, 0.2904], ["O", 0.5498, 0.0303, 0.7836], ["O", 0.2859, 0.2725, 0.4928], ["Si", 0.1562, 0.1175, 0.6829], ["B", 0.2293, 0.3154, 0.5234], ["O", 0.8639, 0.5432, 0.4684], ["O", 0.1331, 0.3606, 0.7439], ["B", 0.898, 0.5278, 0.8514], ["O", 0.7167, 0.9323, 0.458], ["B", 0.8162, 0.2674, 0.5083], ["B", 0.3149, 0.3215, 0.8606], ["O", 0.0718, 0.8021, 0.6056], ["O", 0.337, 0.783, 0.4157], ["Si", 0.7711, 0.5716, 0.7794], ["B", 0.2435, 0.014, 0.2461], ["B", 0.8687, 0.2924, 0.2368], ["O", 0.2649, 0.0281, 0.5809], ["O", 0.3933, 0.0017, 0.9069], ["O", 0.2262, 0.9657, 0.2889], ["O", 0.6004, 0.8748, 0.8333], ["O", 0.0022, 0.6271, 0.8692], ["Si", 0.8203, 0.8023, 0.2514], ["Si", 0.8187, 0.5223, 0.6793], ["O", 0.639, 0.0265, 0.8904], ["Si", 0.4, 0.3235, 0.5312], ["O", 0.1419, 0.763, 0.7991], ["O", 0.821, 0.8586, 0.6064], ["B", 0.4178, 0.9834, 0.2364], ["O", 0.5006, 0.1511, 0.716], ["Si", 0.5321, 0.1852, 0.2963], ["O", 0.6788, 0.9913, 0.2452], ["Si", 0.2443, 0.7361, 0.775], ["O", 0.8812, 0.2141, 0.2148], ["Si", 0.7158, 0.575, 0.311], ["O", 0.9848, 0.2827, 0.4019], ["O", 0.8322, 0.4237, 0.8783], ["O", 0.6227, 0.4713, 0.7853], ["O", 0.7716, 0.148, 0.4925], ["Si", 0.9126, 0.9606, 0.7338], ["O", 0.6544, 0.2205, 0.884], ["Si", 0.1372, 0.1308, 0.3636], ["B", 0.6913, 0.7085, 0.3871], ["B", 0.9076, 0.8164, 0.8074], ["O", 0.6713, 0.2414, 0.3179], ["O", 0.1839, 0.2068, 0.3152], ["O", 0.508, 0.0694, 0.2631], ["O", 0.8023, 0.6727, 0.272], ["O", 0.4295, 0.1693, 0.6317], ["O", 0.1306, 0.7474, 0.677], ["O", 0.6501, 0.7936, 0.3764], ["Si", 0.9113, 0.9877, 0.5797], ["O", 0.3716, 0.7895, 0.8055], ["B", 0.3781, 0.7308, 0.4472], ["O", 0.8067, 0.0027, 0.7362], ["O", 0.1368, 0.5303, 0.543], ["O", 0.9517, 0.3594, 0.7479], ["O", 0.4293, 0.2235, 0.5555], ["O", 0.2701, 0.428, 0.3112], ["O", 0.6663, 0.8603, 0.6675], ["O", 0.5401, 0.777, 0.2898], ["O", 0.6167, 0.5354, 0.5851], ["O", 0.8518, 0.3735, 0.2594], ["Si", 0.5177, 0.8852, 0.7925], ["O", 0.4147, 0.3869, 0.2374], ["O", 0.1096, 0.9983, 0.6495], ["Si", 0.1029, 0.4425, 0.7826], ["O", 0.9766, 0.2584, 0.6819], ["O", 0.4295, 0.4152, 0.843], ["O", 0.9118, 0.3926, 0.3456], ["B", 0.5025, 0.3906, 0.2664], ["O", 0.3767, 0.6351, 0.3387], ["O", 0.6941, 0.47, 0.6478], ["Si", 0.3843, 0.1055, 0.6815], ["B", 0.3434, 0.7531, 0.2226], ["B", 0.7162, 0.1513, 0.8812], ["O", 0.4262, 0.1306, 0.3357], ["Si", 0.6683, 0.9375, 0.712], ["O", 0.6917, 0.7019, 0.4345], ["H", 0.7585, 0.0583, 0.2336], ["H", 0.0151, 0.9516, 0.2287], ["H", 0.4007, 0.4567, 0.2422], ["H", 0.2097, 0.1147, 0.2031], ["H", 0.473, 0.0719, 0.8971], ["H", 0.6633, 0.7816, 0.8919], ["H", 0.1867, 0.3825, 0.8629], ["H", 0.8962, 0.2807, 0.8645]]}, "structure_after_r2scan": {"lattice_angstrom": [[12.271, 0.0, 0.0], [-6.135, 10.627, 0.0], [0.0, 0.0, 29.354]], "sites_fractional": [["Mo", 0.1356, 0.6166, 0.0575], ["Te", 0.8064, 0.2869, 0.9973], ["Te", 0.8065, 0.2887, 0.1177], ["Mo", 0.3068, 0.9566, 0.0571], ["Te", 0.9726, 0.6198, 0.9953], ["Te", 0.9724, 0.6206, 0.1193], ["Mo", 0.1368, 0.1181, 0.0569], ["Te", 0.8061, 0.7865, 0.9968], ["Te", 0.8063, 0.786, 0.1175], ["Mo", 0.3064, 0.4565, 0.0578], ["Te", 0.9721, 0.1198, 0.9952], ["Te", 0.973, 0.1192, 0.1192], ["Mo", 0.4747, 0.7865, 0.058], ["Te", 0.1394, 0.453, 0.9959], ["Te", 0.1391, 0.4534, 0.1195], ["Mo", 0.4753, 0.2876, 0.0581], ["Te", 0.1403, 0.954, 0.9951], ["Te", 0.1396, 0.9537, 0.1182], ["Mo", 0.6367, 0.6178, 0.0575], ["Te", 0.3073, 0.288, 0.9973], ["Te", 0.3049, 0.2861, 0.1181], ["Mo", 0.8067, 0.9556, 0.0574], ["Te", 0.4725, 0.6209, 0.9959], ["Te", 0.4733, 0.6204, 0.1197], ["Mo", 0.6371, 0.1189, 0.058], ["Te", 0.3057, 0.7858, 0.9972], ["Te", 0.3041, 0.7862, 0.1172], ["Mo", 0.8063, 0.4571, 0.0574], ["Te", 0.474, 0.1225, 0.9963], ["Te", 0.4727, 0.1203, 0.1195], ["Mo", 0.9753, 0.7864, 0.057], ["Te", 0.6391, 0.4535, 0.996], ["Te", 0.64, 0.4546, 0.1196], ["Mo", 0.9755, 0.2863, 0.0577], ["Te", 0.6387, 0.9539, 0.9968], ["Te", 0.6408, 0.9544, 0.1193], ["O", 0.9475, 0.1163, 0.6084], ["O", 0.2143, 0.2993, 0.4079], ["O", 0.538, 0.7782, 0.4491], ["O", 0.0296, 0.9753, 0.5658], ["O", 0.2905, 0.0066, 0.8344], ["O", 0.273, 0.7798, 0.7254], ["B", 0.358, 0.1002, 0.596], ["Si", 0.5716, 0.0959, 0.7434], ["B", 0.284, 0.9334, 0.8712], ["O", 0.7631, 0.5788, 0.7314], ["B", 0.0432, 0.6097, 0.4867], ["O", 0.2521, 0.1676, 0.8592], ["B", 0.3233, 0.13, 0.8351], ["B", 0.2094, 0.8148, 0.6966], ["O", 0.7136, 0.8666, 0.8946], ["B", 0.818, 0.4903, 0.504], ["O", 0.5094, 0.3008, 0.2572], ["Si", 0.0929, 0.3822, 0.5524], ["O", 0.958, 0.8862, 0.2239], ["O", 0.3346, 0.6664, 0.2307], ["O", 0.6592, 0.662, 0.639], ["B", 0.3015, 0.5886, 0.3327], ["O", 0.0819, 0.3651, 0.6071], ["O", 0.3386, 0.9519, 0.3759], ["O", 0.599, 0.3638, 0.8727], ["O", 0.7787, 0.681, 0.8119], ["O", 0.0506, 0.127, 0.369], ["B", 0.4966, 0.8234, 0.3304], ["O", 0.1052, 0.5579, 0.4626], ["B", 0.0052, 0.7114, 0.6505], ["O", 0.8882, 0.608, 0.6542], ["B", 0.2356, 0.3761, 0.3119], ["O", 0.8439, 0.8493, 0.6851], ["O", 0.7649, 0.3839, 0.6992], ["O", 0.2696, 0.1437, 0.7087], ["O", 0.7855, 0.3659, 0.5038], ["O", 0.43, 0.2165, 0.8124], ["O", 0.1113, 0.3442, 0.3082], ["O", 0.3184, 0.3224, 0.5674], ["B", 0.6475, 0.907, 0.8697], ["Si", 0.5054, 0.3586, 0.8331], ["O", 0.1236, 0.2794, 0.5298], ["Si", 0.061, 0.4127, 0.3433], ["O", 0.6065, 0.0327, 0.7012], ["O", 0.9865, 0.1652, 0.4533], ["O", 0.5873, 0.4899, 0.2998], ["O", 0.2702, 0.1197, 0.3769], ["O", 0.8244, 0.1808, 0.8557], ["O", 0.2644, 0.9354, 0.6823], ["O", 0.9613, 0.3614, 0.5331], ["Si", 0.6756, 0.8402, 0.4272], ["O", 0.5095, 0.9194, 0.3584], ["O", 0.8208, 0.4914, 0.8047], ["O", 0.5304, 0.3843, 0.514], ["Si", 0.0644, 0.7496, 0.8423], ["O", 0.8252, 0.5425, 0.3057], ["Si", 0.7377, 0.8109, 0.6451], ["O", 0.1966, 0.083, 0.2365], ["B", 0.7879, 0.3246, 0.7329], ["Si", 0.8546, 0.0902, 0.4797], ["O", 0.7155, 0.857, 0.2233], ["O", 0.1591, 0.5538, 0.7641], ["B", 0.4139, 0.9042, 0.387], ["O", 0.1499, 0.2375, 0.6617], ["B", 0.6361, 0.5494, 0.622], ["Si", 0.0331, 0.241, 0.6379], ["Si", 0.3357, 0.0599, 0.3458], ["O", 0.1829, 0.5532, 0.3495], ["O", 0.9934, 0.8269, 0.829], ["Si", 0.2124, 0.6239, 0.5037], ["O", 0.7487, 0.6711, 0.353], ["O", 0.1746, 0.8226, 0.8791], ["Si", 0.836, 0.4216, 0.2939], ["O", 0.1272, 0.6871, 0.5205], ["B", 0.9788, 0.2983, 0.7204], ["O", 0.5421, 0.8206, 0.7443], ["Si", 0.7073, 0.9304, 0.2701], ["O", 0.3164, 0.9806, 0.2266], ["B", 0.6837, 0.3224, 0.8777], ["O", 0.6999, 0.2263, 0.7568], ["Si", 0.1028, 0.9381, 0.6034], ["Si", 0.0585, 0.23, 0.4071], ["O", 0.356, 0.7103, 0.4902], ["O", 0.7465, 0.529, 0.5265], ["O", 0.868, 0.0268, 0.5259], ["O", 0.8817, 0.877, 0.7759], ["O", 0.189, 0.3109, 0.88], ["O", 0.9979, 0.4066, 0.8308], ["O", 0.4571, 0.9026, 0.2199], ["B", 0.6251, 0.4748, 0.5401], ["O", 0.024, 0.0622, 0.7233], ["O", 0.8219, 0.915, 0.2939], ["O", 0.5271, 0.9998, 0.7863], ["O", 0.2769, 0.2229, 0.5], ["Si", 0.1371, 0.1143, 0.6869], ["B", 0.2308, 0.2741, 0.5318], ["O", 0.923, 0.5814, 0.4827], ["O", 0.07, 0.3175, 0.7505], ["B", 0.8722, 0.5024, 0.8489], ["O", 0.7556, 0.9804, 0.4466], ["B", 0.8516, 0.3043, 0.5085], ["B", 0.2813, 0.2914, 0.8647], ["O", 0.0317, 0.7888, 0.6137], ["O", 0.3886, 0.8434, 0.4281], ["Si", 0.7366, 0.5508, 0.7855], ["B", 0.2556, 0.0238, 0.2543], ["B", 0.9137, 0.3452, 0.2256], ["O", 0.2462, 0.9936, 0.5869], ["O", 0.3822, 0.9633, 0.8992], ["O", 0.2521, 0.0037, 0.3001], ["O", 0.5823, 0.8406, 0.8318], ["O", 0.9686, 0.6137, 0.8635], ["Si", 0.825, 0.8364, 0.2486], ["Si", 0.7684, 0.5128, 0.6844], ["O", 0.6396, 0.0091, 0.8829], ["Si", 0.3996, 0.2758, 0.5349], ["O", 0.124, 0.7333, 0.7952], ["O", 0.7999, 0.8752, 0.5971], ["B", 0.4333, 0.9972, 0.2334], ["O", 0.4661, 0.1254, 0.725], ["Si", 0.5555, 0.2179, 0.2855], ["O", 0.7398, 0.0727, 0.2638], ["Si", 0.2258, 0.7036, 0.773], ["O", 0.9393, 0.2627, 0.2172], ["Si", 0.7315, 0.6002, 0.3049], ["O", 0.0162, 0.3288, 0.3897], ["O", 0.8087, 0.4091, 0.8797], ["O", 0.5882, 0.4566, 0.7934], ["O", 0.8033, 0.1861, 0.491], ["Si", 0.8839, 0.9435, 0.7292], ["O", 0.6417, 0.1971, 0.8809], ["Si", 0.2064, 0.2028, 0.3664], ["B", 0.7236, 0.7409, 0.3815], ["B", 0.886, 0.7958, 0.8059], ["O", 0.7026, 0.2949, 0.2985], ["O", 0.2656, 0.2835, 0.3197], ["O", 0.5275, 0.099, 0.2537], ["O", 0.7712, 0.6899, 0.261], ["O", 0.4058, 0.1379, 0.6387], ["O", 0.0906, 0.7263, 0.6835], ["O", 0.6704, 0.8166, 0.3715], ["Si", 0.9125, 0.9996, 0.5737], ["O", 0.3529, 0.7566, 0.803], ["B", 0.4292, 0.7797, 0.4543], ["O", 0.783, 0.9919, 0.7312], ["O", 0.205, 0.5214, 0.54], ["O", 0.9175, 0.3616, 0.7402], ["O", 0.4263, 0.1756, 0.5602], ["O", 0.3278, 0.5005, 0.3147], ["O", 0.6425, 0.8589, 0.6615], ["O", 0.57, 0.8463, 0.2932], ["O", 0.5947, 0.5149, 0.5788], ["O", 0.8838, 0.4276, 0.2403], ["Si", 0.4998, 0.8549, 0.7924], ["O", 0.4428, 0.4418, 0.2374], ["O", 0.0976, 0.0055, 0.6496], ["Si", 0.049, 0.4196, 0.7824], ["O", 0.9458, 0.2475, 0.6789], ["O", 0.4006, 0.3888, 0.8538], ["O", 0.941, 0.4183, 0.3252], ["B", 0.5127, 0.413, 0.265], ["O", 0.3931, 0.7089, 0.3392], ["O", 0.65, 0.4685, 0.6504], ["Si", 0.3536, 0.0852, 0.6895], ["B", 0.3907, 0.7798, 0.2237], ["B", 0.7091, 0.1345, 0.873], ["O", 0.477, 0.1674, 0.3325], ["Si", 0.6421, 0.9238, 0.709], ["O", 0.7407, 0.7497, 0.4291], ["H", 0.8166, 0.1295, 0.2472], ["H", 0.0273, 0.9709, 0.229], ["H", 0.4445, 0.5194, 0.2446], ["H", 0.2185, 0.1065, 0.2049], ["H", 0.4612, 0.0372, 0.8913], ["H", 0.7017, 0.7868, 0.8845], ["H", 0.2121, 0.3975, 0.8847], ["H", 0.8832, 0.2712, 0.8495]]}, "definitions": "The barrier for holes is the channel's valence edge less the insulator's, and that for electrons is the insulator's conduction edge less the channel's. By our own rule, the glass's valence edge passes over one filled level for every 20 anions, which in oxides usually puts it 0.2 to 0.7 eV under the highest, and with nitrogen can put it further. Its conduction edge passes over up to as many empty levels that are spread over fewer than ten atoms.", "run_times": ["r²SCAN and HSE06 on the channel in our DFT code, 2 runs (3 to 12 atoms): 17 to 235 s each on 16 vCPUs (AMD EPYC, Intel Xeon).", "melt, quench and vibrations of the glass with PET-MAD, 6 runs (121 atoms): 1,122 to 1,188 s each on 4 vCPUs (Intel Xeon).", "r²SCAN relaxation of the glass in our DFT code, 6 runs (121 atoms): 136 to 361 s each on 16 vCPUs (AMD EPYC, Intel Xeon).", "levels of the glass in our DFT code, once with HSE06 and twice with dielectric-dependent PBE0, 6 runs (121 atoms): 180 to 384 s each on 16 vCPUs (AMD EPYC, Intel Xeon).", "melt and quench of the film with PET-MAD, 16 runs (177 atoms): 1,316 to 3,251 s each on 4 vCPUs (AMD EPYC, Intel Xeon).", "relaxation of the sheet on the film with PET-MAD and D3, 16 runs (213 atoms): 492 to 1,033 s each on 4 vCPUs (AMD EPYC, Intel Xeon).", "r²SCAN+rVV10 relaxation of the stack in our DFT code, 16 runs (213 atoms): 92 to 293 s each on 16 vCPUs (AMD EPYC, Intel Xeon)."]}